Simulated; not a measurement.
{"formula": "Zr6O2N", "space_group": "Pnnm", "property": "surface energy and work function", "of": {"face": "(0 1 0)", "termination": "Zr, with 2 Zr at 0.93 Å beneath it as cut"}, "method": {"name": "r²SCAN on a slab", "program": "dft", "known_error": "In our r²SCAN tests, work functions were 0.2 eV too low on average and up to 0.7 (37 faces of 16 crystals), and five elements' mean surface energies within 21% of measurement; compounds' are untested."}, "notes": ["The surface stress is rough: in our test on one face of a metal, it went from 0.8 to 1.9 N/m with the mesh and the thickness.", "The cut isn't flat, but goes round some atoms.", "The cut breaks 47.2 Zr–Zr (3.22 to 3.35 Å) and 15.7 Zr–O (2.29 to 2.32 Å) bonds per nm², for the two new faces together.", "The slab is bare and stoichiometric. A learned potential (PET-OMat) chose its cut and starting positions, from which r²SCAN relaxed it. A reconstruction may have been missed, and no other thickness was tried."], "structure": {"cell": {"a": 5.187, "b": 5.664, "c": 9.808}, "sites": [["Zr", "4g", 0.2556, 0.1751, 0], ["Zr", "8h", 0.2484, 0.6602, 0.168], ["O", "4e", 0, 0, 0.161], ["N", "2c", 0, 0.5, 0]], "relaxed_in": "r²SCAN", "starting_structure": "a calculated one from the Alexandria database", "slab": {"atoms": 36, "thickness_A": 11.3, "surface_cell": {"a": 5.19, "b": 9.81, "gamma": 90.0}}}, "values": {"surface_energy_J_per_m2": 2.06, "work_function_eV": 3.03, "tensile_surface_stress_averaged_over_directions_N_per_m": 1.0, "outer_atoms_move_out_from_slab_middle_A": {"Zr": -0.18}}, "ground_state": {"method": "r²SCAN", "program": "dft", "energy_above_hull_meV_per_atom": 20, "magnetic_order": "none"}, "run_times": {"this_property": ["The learned potential PET-OMat, first guess at the structure, which DFT may not use (18 atoms): 10 s on 4 vCPUs (AMD EPYC).", "The learned potential PET-OMat, screening and relaxations of candidate slabs, 3 runs (at most 112 atoms): from 59 s (1 face) to 6.8 min (15 faces) on 16 vCPUs (AMD EPYC), summing to 9.2 min.", "r²SCAN relaxation in a fixed cell (54 atoms, 28 k-points, cell with vacuum, 6 steps): 5 s on one H100 GPU.", "r²SCAN relaxation in a fixed cell (36 atoms, 49 k-points, cell with vacuum, 5 steps): 2.5 min on 4 vCPUs (Intel Xeon Platinum 8259CL).", "r²SCAN single point, 2 runs: 80 s (18 atoms, 770 k-points) and 2.0 min (54 atoms, 55 k-points, cell with vacuum) on 4 vCPUs (AMD EPYC).", "r²SCAN single point, 2 runs: 26 s (18 atoms, 770 k-points) and 40 s (36 atoms, 110 k-points, cell with vacuum) on 16 vCPUs (AMD EPYC).", "r²SCAN relaxation in a fixed cell (36 atoms, 28 k-points, cell with vacuum, 7 steps): 56 s on 16 vCPUs (AMD EPYC).", "r²SCAN single point, 2 runs: 28 s (18 atoms, 792 k-points) and 68 s (36 atoms, 66 k-points, cell with vacuum) on 16 vCPUs (AMD EPYC).", "Together these used 3.8 vCPU-hours and 5 s of an H100.", "These runs were for 3 cuts of its faces together."]}}